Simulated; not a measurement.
{"formula": "RaFe2(PO4)2", "space_group": "P-1", "property": "orbital make-up of the electronic states", "method": {"name": "r²SCAN+U (U = 2.5 eV on Fe), with Löwdin's projections of the states", "program": "our DFT code", "known_error": "In our tests on eleven compounds of Cr to Ni, VASP's U, which acts on other orbitals than our DFT code's, gave the d states 1 to 9 points more of the valence edge, in one made the lowest empty state another band's, and moved the d states' centre up by up to 0.4 eV and the anion's p down by up to 0.6 in the five where those were compared, while another choice of orbitals often changes a share by 10 to 60% of itself."}, "notes": ["Our DFT code projects the states on free atoms' orbitals, made orthogonal by Löwdin's method, and our own script averages over energy, so counts and shares are approximate.", "A shell's centre is the mean energy of the middle 80% of its filled states, over all its element's atoms, and its marks are the means around their 10% and 90% points. Its count includes its share of the bonds, so a formally empty shell has one too.", "What a shell has below the lowest energy that is counted, as in the 2s bands of N, O and F, is left out, so its count can be short.", "Energies are from the valence-band top, and states are counted down to −12 eV. A shell may have gaps between its marks, so its centre is a mean and needn't be a level. Weight in a distant band can pull a mark far out, and the centre too.", "The U lowers the filled states of the shell that it acts on and raises the empty ones, so these figures depend on its size.", "The shares of the highest filled and the lowest empty state are means over any states that are degenerate with them. Those within 0.3 eV can differ, since a flatter band nearby can outweigh that state.", "The rest of the states lies in shells that aren't named, such as most elements' outer s, or in no orbital, as between the atoms. Most metals' empty p shells aren't projected on, so their neighbours' counts and shares take in part of that weight.", "The empty d shell of Ra is projected on for the shares, and not for the counts.", "The d shell of Ra is wide enough to take in part of the neighbours' states, so its weight in the filled states can be too high.", "The values leave out spin–orbit coupling.", "The remaining notes are on the crystal's structure and ground state.", "The crystal's structure is within 0.1 Å of space group R-3.", "Nearly all the compounds of Ra from which the hull is built are copies of like elements' compounds, so a missing competing phase is likelier than usual.", "In our tests on oxides, the gap in r²SCAN with a U missed measured ones by 0.5 eV on average, and was about as often too wide as too narrow.", "r²SCAN+U can choose the wrong magnetic order, or give one to a crystal that really has none."], "caution": "The crystal's structure or ground state is in some doubt; see the notes after the results.", "structure": {"cell": {"a": 4.891, "b": 4.925, "c": 8.508, "alpha": 89.74, "beta": 106.78, "gamma": 120.04}, "sites": [["Ra", "1a", 0, 0, 0], ["Fe", "2i", 0.3366, 0.1679, 0.5089], ["P", "2i", 0.1463, 0.5746, 0.7201], ["O", "2i", 0.0925, 0.8482, 0.6567], ["O", "2i", 0.191, 0.7493, 0.3432], ["O", "2i", 0.2728, 0.6373, 0.909], ["O", "2i", 0.4098, 0.567, 0.6559]], "relaxed_in": "r²SCAN+U (U = 2.5 eV on Fe)", "starting_structure": "a guess, made by putting other elements into another crystal's structure, with its cell estimated from like compounds, by learned potentials and a fit to DFT's volumes"}, "values": {"filled_shells": {"Fe 3d": {"electrons_per_atom": 6.2, "centre_eV": -3.78, "lower_mark_eV": -6.6, "upper_mark_eV": -0.8}, "P 3p": {"electrons_per_atom": 1.1, "centre_eV": -6.91, "lower_mark_eV": -8.4, "upper_mark_eV": -4.1}, "O 2p": {"electrons_per_atom": 5.1, "centre_eV": -4.71, "lower_mark_eV": -8.3, "upper_mark_eV": -2.3}}, "shares_within_0.3_eV_of_the_valence_band_top_percent": {"Fe 3d": 87, "O 2p": 12, "the rest": 1}, "shares_within_0.3_eV_of_the_conduction_band_bottom_percent": {"Fe 3d": 92, "O 2p": 4, "P 3p": 1, "the rest": 3}, "shares_of_the_highest_filled_state_percent": {"Fe 3d": 86, "O 2p": 13, "the rest": 1}, "shares_of_the_lowest_empty_state_percent": {"Fe 3d": 92, "O 2p": 3, "P 3p": 1, "Ra 6d": 1, "the rest": 3}}, "ground_state": {"method": "r²SCAN+U", "program": "our DFT code", "energy_above_hull_meV_per_atom": 0, "magnetic_order": "antiferromagnetic"}, "notes_on_the_results": {"notes": ["The remaining notes are on the crystal's structure and ground state.", "The electrons with a U may settle in several states, and this is the lowest that a search found in this cell."]}, "run_times": {"this_property": ["Our DFT code, r²SCAN+U single point with density of states, 2 runs (26 atoms, 60 k-points, 539-point k-mesh for the density of states, spin-polarised): 13 to 15 min each on 16 vCPUs (Intel Xeon).", "Of these, the runs added for the analysis of the shells (methods run: r²SCAN+U) used 3.4 vCPU-hours.", "Of these, the runs added for the analysis of the band edges (methods run: r²SCAN+U) used 4.1 vCPU-hours.", "A calculation may also rest on runs that weren't added for it."]}}